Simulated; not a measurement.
{"formula": "CdMnPoO6", "space_group": "P-31c", "property": "refractive index and optical absorption", "method": {"name": "r²SCAN by independent particles, moved to HSE06's gap, without excitons, local fields, phonons or spin–orbit coupling", "program": "dft", "known_error": "We have no test on magnets, and in our tests on 54 other crystals with direct gaps over 1.2 eV, it missed the refractive index measured below the gap by 3% on average."}, "notes": ["In a magnet one shift for all transitions is crude, and those within an ion's own shell, which colour many such crystals, are missing. If p, d or f levels of Po form a band edge, spin–orbit coupling mixes them, which can brighten a weak or forbidden transition, though not one that parity forbids, and can shrink the spread between polarisations.", "The onsets share the error of HSE06's gap. In our tests on 44 magnetic insulators of 3d metals, HSE06 missed the measured gap, mostly an edge of absorption, by 0.7 eV on average, and was usually too wide.", "The remaining notes are on the crystal's structure and ground state.", "Nearly all the compounds of Po from which the hull is built are copies of like elements' compounds, so a missing competing phase is likelier than usual.", "A non-collinear magnetic order, of which none was calculated, may be lower.", "r²SCAN can choose the wrong magnetic order, or give one to a crystal that really has none."], "caution": "Some of these results are doubtful; see the notes after them.", "values": {"refractive_index_at_long_wavelengths": 2.36, "electronic_permittivity": 5.55, "refractive_index_at_589_nm": 2.52, "refractive_index_at_589_nm_by_polarisation": {"across c": 2.62, "along c": 2.31}, "birefringence_at_long_wavelengths": 0.256, "birefringence_at_589_nm": 0.321, "abbe_number": null, "onset_of_direct_absorption_at_1_per_μm_eV": 2.91, "onset_above_band_gap_eV": 0.38, "onset_of_direct_absorption_at_10_per_μm_eV": 3.16, "direct_absorption_at_589_nm_per_μm": 0, "efficiency_of_an_ideal_solar_cell_0.5_μm_thick_by_direct_absorption_percent": 5.7}, "structure": {"cell": {"a": 5.194, "c": 9.63}, "sites": [["Cd", "2b", 0, 0, 0], ["Mn", "2c", "1/3", "2/3", 0.25], ["Po", "2d", "2/3", "1/3", 0.25], ["O", "12i", 0.0233, 0.3778, 0.1381]], "relaxed_in": "r²SCAN", "starting_structure": "a guess, made by putting other elements into another crystal's structure, with its cell estimated from like compounds, by learned potentials and a fit to DFT's volumes"}, "ground_state": {"method": "r²SCAN", "program": "dft", "energy_above_hull_meV_per_atom": 82, "magnetic_order": "antiferromagnetic"}, "notes_on_the_results": {"notes": ["Every transition is moved up by 1.17 eV, which makes the least direct gap 2.56 eV, as in HSE06. That is also its band gap, to within 0.02 eV.", "The transition across r²SCAN's least direct gap is forbidden or nearly so: its Kane energy 2|p|²/m is under 0.01 eV. The first transition at that point whose mean Kane energy is 1 eV or more lies 1.60 eV higher.", "Direct absorption that is under 1 per μm, but can still matter in a thick piece, begins at the least direct gap of 2.56 eV.", "Some polarisation reaches 1 per μm at 2.85 eV, and at 3.02 eV all of them do, a spread of 0.17 eV. By axis, it is first reached at 2.89 eV across c and 3.02 eV along c.", "Up to 10 eV, the mean ε₂, smoothed by 0.1 eV, has peaks of 4.7 at 3.7 eV, 7.3 at 4.9 eV, 4.5 at 8.3 eV and 4.1 at 9.5 eV.", "The mean index rises by 0.1680 from 656 to 486 nm, for an Abbe number of 9.1, which doesn't count, since the crystal absorbs at or near those wavelengths.", "Sunlight (AM1.5G) offers 5.8 mA/cm² above the band gap of 2.54 eV, of which a film 500 nm thick on a mirror, with no reflection at its front, absorbs 2.8. With only the radiative loss of a perfect absorber with that gap, a film's efficiency would be 5.7%.", "The order of its spins splits polarisations that the given structure makes alike, so the spread of the onsets is unsure, and the birefringence may owe something to that order.", "The remaining notes are on the crystal's structure and ground state.", "Without a U, the gap in r²SCAN of a compound with moments on an open d shell can be several times too narrow."]}, "run_times": {"this_property": ["HSE06 single point with band energies (36 atoms, 16 k-points, bands at 4 k-points, spin-polarised): 2.4 min on 32 vCPUs (Intel Xeon).", "r²SCAN single point with independent-particle optics, 2 runs (36 atoms, 128 k-points, spin-polarised): 1.8 min (1 k-point for the optics, 65 empty bands) and 1.7 h (120 empty bands, k·p interpolation between the k-points) on 16 vCPUs (Intel Xeon).", "Together these used 29 vCPU-hours."]}}